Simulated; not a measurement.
{"material": "amorphous Dy₀.₉Si₀.₁O₁.₃₃N₀.₁₅ on 4H-SiC", "family": "amorphous insulators on GaN and silicon carbide", "design": {"channel": "4H-SiC", "host": "Dy", "guest": "Si", "share": 0.1, "nitrogen": 0.1}, "what": "one cell of amorphous Dy₀.₉Si₀.₁O₁.₃₃N₀.₁₅", "formula": "Dy36N6O53Si4", "method": "Quenched from the melt with the learned potential PET-MAD, which also gave the vibrations, and relaxed with its cell in r²SCAN (our DFT code). The gap with vibrations is from one snapshot, so its difference from the gap at rest is noisy. A gap is at Γ. It passes over one filled level for every 20 anions, and up to as many empty ones that are spread over fewer than ten atoms. The optical permittivity is from r²SCAN in VASP.", "check_against_measurements": {"summary": "Barriers for holes were compared with 18 photoemission values from three groups, mostly of simple oxides on GaN. A change of insulator within one group's values was 0.63 eV off, against 1.03 eV for predicting no change, but among the metal oxides alone it was hardly better than predicting no change. Barriers for electrons failed the same check (1.6 eV off, no better than no change), and oxynitrides, the interface's own dipole and the other properties are unchecked.", "properties": {"barrier for holes": {"bar": "missed, with an error in a change of 0.63 eV, where 0.5 was allowed and predicting no change gives 1.03", "least_change_taken_as_resolved": "0.65 eV"}}, "failed": {"barrier for electrons": "an error in a change of 1.63 eV, against a bar of 0.50 and 1.60 for predicting no change"}}, "known_limit": "Against 12 measured cases on GaN and SiC, ten of this method's conduction edges were within about 0.8 eV, as often high as low. MgO's was about 3 eV too low, and that of an oxide of Al and Ti 1.5 eV too high. So a change in the barrier for electrons between insulators was no better than predicting none. Where our DFT code holds a lanthanide's 4f shell in the core, it uses pslibrary's PAW files with an added f projector. That projector was set by agreement with VASP, so a repeat in VASP isn't wholly independent.", "caveats": ["The learned potential treated Dy as Y. DFT has Dy with its 4f shell in the core, so the edges leave out any 4f levels.", "By our own rule, a cell is partly crystallised if its cations' strongest Bragg peak is over half a perfect crystal's. Glassy ones have 0.15 to 0.4 of it, and some lie between.", "The hybrid's gaps of these glasses can miss those of real films by about 2 eV either way. Silica's is 9.9 eV against a measured 8.9 (Afanas'ev and Stesmans, 2000), and MgO's barriers on GaN are 2.3 eV for holes and 0.1 for electrons, against a measured 1.2 and 2.8 (Supardan and colleagues, 2019)."], "quench_ps": 13.8, "partly_crystallised": false, "density_g_cm3": 7.361, "optical_permittivity_zz": 3.749, "gap_ev": {"r2scan": 3.286, "hse06": 4.149, "dielectric_dependent_pbe0": 5.012, "dielectric_dependent_pbe0_with_vibrations": 4.864}, "cations": {"Dy": {"anions_around": 5.972, "median_bond_angstrom": 2.283}, "Si": {"anions_around": 4.0, "median_bond_angstrom": 1.673}}, "largest_force_left_ev_angstrom": 0.034, "structure_from_learned_potential": {"lattice_angstrom": [[11.615, 0.0, 0.0], [0.0, 11.615, 0.0], [0.0, 0.0, 11.615]], "sites_fractional": [["Dy", 0.3269, 0.8069, 0.6918], ["O", 0.438, 0.4535, 0.4589], ["N", 0.8353, 0.1419, 0.9185], ["Dy", 0.3391, 0.8245, 0.1607], ["Dy", 0.4664, 0.5851, 0.8869], ["Dy", 0.4777, 0.5688, 0.1662], ["Dy", 0.3913, 0.0619, 0.3723], ["Dy", 0.982, 0.4553, 0.4305], ["O", 0.5811, 0.5025, 0.7631], ["O", 0.0372, 0.134, 0.6706], ["O", 0.0217, 0.8489, 0.2064], ["Dy", 0.736, 0.6675, 0.4072], ["O", 0.2225, 0.1423, 0.407], ["Si", 0.4696, 0.3835, 0.3365], ["O", 0.0924, 0.126, 0.9103], ["Dy", 0.5336, 0.9118, 0.9108], ["Dy", 0.1721, 0.027, 0.572], ["N", 0.6152, 0.5215, 0.0298], ["Dy", 0.3964, 0.645, 0.4563], ["Dy", 0.6903, 0.7069, 0.0416], ["O", 0.8726, 0.6528, 0.0278], ["O", 0.8513, 0.3911, 0.0246], ["Si", 0.0552, 0.9437, 0.1026], ["O", 0.7463, 0.5518, 0.5667], ["Dy", 0.0078, 0.4964, 0.9933], ["Dy", 0.6872, 0.1514, 0.3676], ["O", 0.3039, 0.6495, 0.7997], ["O", 0.281, 0.161, 0.6386], ["Dy", 0.9617, 0.0265, 0.8182], ["Dy", 0.8516, 0.914, 0.5768], ["Dy", 0.3021, 0.3083, 0.5234], ["O", 0.7518, 0.9925, 0.2593], ["Si", 0.8728, 0.5358, 0.6472], ["O", 0.6093, 0.089, 0.8512], ["Dy", 0.157, 0.5613, 0.6941], ["Dy", 0.4458, 0.133, 0.7349], ["O", 0.5853, 0.4494, 0.2904], ["Dy", 0.0679, 0.7333, 0.4702], ["O", 0.4684, 0.281, 0.6273], ["N", 0.9891, 0.6045, 0.5863], ["Dy", 0.9865, 0.2358, 0.0144], ["O", 0.8847, 0.7819, 0.3985], ["O", 0.434, 0.9603, 0.2261], ["O", 0.1047, 0.6184, 0.1008], ["O", 0.8931, 0.8647, 0.7468], ["Dy", 0.6158, 0.3787, 0.6109], ["Dy", 0.2095, 0.6995, 0.9602], ["O", 0.3427, 0.5864, 0.0354], ["O", 0.5684, 0.0124, 0.4176], ["N", 0.8266, 0.5768, 0.7816], ["O", 0.1932, 0.9279, 0.7408], ["O", 0.9044, 0.4005, 0.6179], ["Dy", 0.1696, 0.2434, 0.7796], ["O", 0.5535, 0.7451, 0.3904], ["O", 0.0795, 0.3626, 0.1467], ["Dy", 0.9359, 0.7378, 0.8679], ["Dy", 0.1001, 0.2357, 0.2941], ["O", 0.1984, 0.9571, 0.1168], ["O", 0.8341, 0.0632, 0.4637], ["O", 0.3267, 0.665, 0.2792], ["O", 0.7372, 0.7238, 0.2224], ["N", 0.0398, 0.8853, 0.9652], ["O", 0.7222, 0.2269, 0.193], ["O", 0.0777, 0.6201, 0.8572], ["O", 0.2357, 0.6844, 0.5608], ["O", 0.7072, 0.7996, 0.5705], ["Dy", 0.6604, 0.6698, 0.7017], ["O", 0.5129, 0.7511, 0.1257], ["Dy", 0.926, 0.9682, 0.3234], ["Dy", 0.7405, 0.413, 0.1803], ["O", 0.844, 0.5204, 0.3052], ["Dy", 0.77, 0.0713, 0.0891], ["N", 0.9819, 0.0696, 0.15], ["Dy", 0.9377, 0.6805, 0.2101], ["O", 0.0689, 0.3605, 0.8879], ["O", 0.7035, 0.2813, 0.7681], ["O", 0.4815, 0.7085, 0.617], ["Dy", 0.2268, 0.9958, 0.9223], ["O", 0.166, 0.3916, 0.3851], ["O", 0.9613, 0.2664, 0.4047], ["Dy", 0.8811, 0.2153, 0.5745], ["O", 0.2115, 0.3928, 0.6593], ["O", 0.7151, 0.2748, 0.5003], ["O", 0.5888, 0.7358, 0.8692], ["O", 0.3446, 0.9255, 0.5092], ["Si", 0.7332, 0.1478, 0.8132], ["O", 0.3729, 0.4184, 0.2411], ["O", 0.6684, 0.9125, 0.0442], ["Dy", 0.5388, 0.8805, 0.5437], ["O", 0.4744, 0.9358, 0.7241], ["O", 0.0346, 0.9224, 0.4919], ["Dy", 0.6068, 0.873, 0.247], ["O", 0.4737, 0.2463, 0.3636], ["O", 0.3264, 0.1467, 0.8703], ["Dy", 0.7288, 0.4385, 0.8834], ["O", 0.0672, 0.6059, 0.3355], ["O", 0.3513, 0.8498, 0.9582], ["Dy", 0.1986, 0.5105, 0.2299], ["O", 0.7924, 0.0797, 0.7013]]}, "structure_after_r2scan": {"lattice_angstrom": [[11.688, 0.323, 0.023], [0.323, 11.473, -0.023], [0.023, -0.023, 11.608]], "sites_fractional": [["Dy", 0.3276, 0.8079, 0.7014], ["O", 0.4306, 0.4571, 0.4565], ["N", 0.8376, 0.1409, 0.9143], ["Dy", 0.3452, 0.8117, 0.1564], ["Dy", 0.4641, 0.6136, 0.8979], ["Dy", 0.4839, 0.5648, 0.1706], ["Dy", 0.3895, 0.0579, 0.3682], ["Dy", 0.9876, 0.4549, 0.436], ["O", 0.5769, 0.5094, 0.7744], ["O", 0.0395, 0.1381, 0.6646], ["O", 0.0121, 0.8456, 0.2001], ["Dy", 0.7392, 0.6702, 0.4134], ["O", 0.2206, 0.1395, 0.4043], ["Si", 0.4687, 0.3815, 0.3377], ["O", 0.0932, 0.1222, 0.9043], ["Dy", 0.5368, 0.9212, 0.9094], ["Dy", 0.173, 0.0274, 0.564], ["N", 0.6209, 0.5231, 0.0369], ["Dy", 0.394, 0.6534, 0.4593], ["Dy", 0.694, 0.7063, 0.0466], ["O", 0.8761, 0.6527, 0.0312], ["O", 0.8535, 0.3905, 0.0288], ["Si", 0.0478, 0.9347, 0.0942], ["O", 0.7474, 0.5503, 0.5705], ["Dy", 0.009, 0.4932, 0.0008], ["Dy", 0.6789, 0.1541, 0.3667], ["O", 0.2968, 0.6522, 0.8076], ["O", 0.2859, 0.1571, 0.6324], ["Dy", 0.9727, 0.0191, 0.808], ["Dy", 0.8459, 0.9144, 0.5714], ["Dy", 0.3017, 0.3074, 0.52], ["O", 0.7527, 0.9934, 0.257], ["Si", 0.8732, 0.5323, 0.6508], ["O", 0.6142, 0.0899, 0.8453], ["Dy", 0.1587, 0.5649, 0.6998], ["Dy", 0.4459, 0.1375, 0.7343], ["O", 0.5863, 0.4389, 0.2947], ["Dy", 0.0636, 0.7343, 0.4788], ["O", 0.4648, 0.2863, 0.6282], ["N", 0.9867, 0.6029, 0.5925], ["Dy", 0.9828, 0.231, 0.0108], ["O", 0.8833, 0.7866, 0.4038], ["O", 0.4272, 0.959, 0.219], ["O", 0.1054, 0.6163, 0.1051], ["O", 0.9237, 0.8569, 0.7258], ["Dy", 0.6082, 0.3833, 0.6168], ["Dy", 0.1913, 0.7118, 0.9677], ["O", 0.3445, 0.6118, 0.0475], ["O", 0.5678, 0.0079, 0.4119], ["N", 0.8241, 0.5717, 0.7857], ["O", 0.1909, 0.9378, 0.7426], ["O", 0.9104, 0.3964, 0.6175], ["Dy", 0.1632, 0.2415, 0.7723], ["O", 0.5536, 0.7445, 0.3937], ["O", 0.0804, 0.3638, 0.1457], ["Dy", 0.9265, 0.7321, 0.8604], ["Dy", 0.0995, 0.2343, 0.289], ["O", 0.1929, 0.9239, 0.0992], ["O", 0.8264, 0.0673, 0.4598], ["O", 0.3271, 0.6668, 0.284], ["O", 0.74, 0.7256, 0.2277], ["N", 0.0276, 0.8779, 0.9584], ["O", 0.7235, 0.2269, 0.1926], ["O", 0.0754, 0.6186, 0.8638], ["O", 0.234, 0.6897, 0.5697], ["O", 0.706, 0.8001, 0.5759], ["Dy", 0.6567, 0.6677, 0.7044], ["O", 0.5207, 0.7477, 0.1298], ["Dy", 0.9275, 0.9743, 0.3213], ["Dy", 0.7468, 0.4131, 0.1861], ["O", 0.8486, 0.5206, 0.3125], ["Dy", 0.7706, 0.0703, 0.0865], ["N", 0.9851, 0.0689, 0.1455], ["Dy", 0.9365, 0.6796, 0.2153], ["O", 0.0641, 0.3572, 0.8864], ["O", 0.7029, 0.2818, 0.7632], ["O", 0.4813, 0.7086, 0.622], ["Dy", 0.2344, 0.9977, 0.9195], ["O", 0.1666, 0.386, 0.3815], ["O", 0.9623, 0.2648, 0.4025], ["Dy", 0.8776, 0.2157, 0.5695], ["O", 0.2064, 0.3921, 0.656], ["O", 0.7087, 0.2795, 0.5], ["O", 0.6013, 0.7452, 0.8727], ["O", 0.345, 0.9194, 0.5033], ["Si", 0.7366, 0.1463, 0.8093], ["O", 0.3771, 0.4164, 0.2367], ["O", 0.6644, 0.917, 0.049], ["Dy", 0.5349, 0.8802, 0.544], ["O", 0.473, 0.9398, 0.7219], ["O", 0.0354, 0.9288, 0.4842], ["Dy", 0.6074, 0.878, 0.2477], ["O", 0.4705, 0.2425, 0.3669], ["O", 0.3269, 0.1467, 0.8708], ["Dy", 0.7289, 0.4353, 0.887], ["O", 0.069, 0.6069, 0.343], ["O", 0.3645, 0.8432, 0.9397], ["Dy", 0.202, 0.5118, 0.2344], ["O", 0.7978, 0.0747, 0.6979]]}, "run_times": ["r²SCAN and HSE06 on the channel's crystal in our DFT code (8 atoms): 8 s on 16 vCPUs (Intel Xeon).", "melt, quench and vibrations of the glass with PET-MAD, 6 runs (99 atoms): 1,351 to 1,722 s each on 4 vCPUs (AMD EPYC).", "r²SCAN relaxation of the glass in our DFT code, 6 runs (99 atoms): 320 to 994 s each on 16 vCPUs (Intel Xeon).", "levels of the glass in our DFT code, once with HSE06 and twice with dielectric-dependent PBE0, 6 runs (99 atoms): 494 to 2,097 s each on 16 vCPUs (Intel Xeon).", "melt and quench of the insulator on the channel with PET-MAD, 10 runs (276 atoms): 872 to 1,793 s each on 16 vCPUs (AMD EPYC, Intel Xeon).", "r²SCAN relaxation of the stack in our DFT code, 10 runs (372 atoms): 273 to 887 s each on 16 vCPUs (AMD EPYC, Intel Xeon)."]}